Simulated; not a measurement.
{"formula": "BaAgGaF6", "space_group": "P312", "property": "Seebeck coefficient against doping and temperature", "of": {"carriers": "holes"}, "method": {"name": "Boltzmann equation at a constant relaxation time, on r²SCAN's bands with spin–orbit coupling", "program": "The DFT code and BoltzTraP2 26.3.1", "known_error": "In our only tests with gaps over 1 eV in r²SCAN, on three oxides and TiCoSb, whose gaps reach 2.2 eV, it fell short of all 14 measured coefficients, typically by a third."}, "notes": ["BoltzTraP2 interpolated the bands from 62 k-points that symmetry leaves distinct, and misses further points near the edges by about 1 meV.", "Each mass is that of one parabolic band with as many holes and the same conductivity or Seebeck coefficient.", "The values without an axis are for grains of all orientations side by side.", "While one sign of carrier conducts, the coefficient depends on how the relaxation time changes with energy, and not on its length. The second set of values has scattering in proportion to the density of states, which in doped crystals missed measurements by more, nearly always falling short, and sometimes had the wrong sign.", "Doping only moves the Fermi level in the static crystal's bands, which is crude at 10²¹ per cm³. Phonon drag and polarons are left out, and whether the crystal can be so doped or so heated isn't calculated.", "The remaining notes are on the crystal's structure and ground state.", "r²SCAN puts Cu's and Ag's filled d levels too high, so such a compound's gap is typically 1 to 2 eV too narrow, and can close."], "caution": "Some of these results are doubtful; see the notes after them.", "values": {"net_doping_per_cm3": [1e+18, 1e+19, 1e+20, 1e+21], "seebeck_coefficient_microvolt_per_K": {"300 K": [831, 632, 434, 234], "600 K": [866, 667, 469, 269], "900 K": [875, 677, 478, 278]}, "seebeck_coefficient_with_scattering_by_density_of_states_microvolt_per_K": {"300 K": [801, 602, 404, 212], "600 K": [859, 660, 462, 263], "900 K": [872, 674, 475, 275]}, "seebeck_coefficient_by_axis_microvolt_per_K": {"a": {"300 K": [833, 634, 436, 237], "600 K": [867, 669, 470, 270], "900 K": [876, 678, 479, 279]}, "c": {"300 K": [815, 616, 418, 217], "600 K": [851, 653, 454, 254], "900 K": [864, 666, 468, 267]}}, "conductivity_over_relaxation_time_1e18_per_ohm_m_s": {"300 K": [0.00042, 0.0042, 0.042, 0.39], "600 K": [0.00024, 0.0024, 0.024, 0.23], "900 K": [0.00017, 0.0017, 0.017, 0.17]}, "conductivity_over_relaxation_time_by_axis_1e18_per_ohm_m_s": {"a": {"300 K": [0.00056, 0.0056, 0.056, 0.52], "600 K": [0.00032, 0.0032, 0.032, 0.31], "900 K": [0.00023, 0.0023, 0.023, 0.22]}, "c": {"300 K": [0.00015, 0.0015, 0.015, 0.14], "600 K": [7.5e-05, 0.00075, 0.0074, 0.07], "900 K": [5e-05, 0.0005, 0.005, 0.048]}}, "fermi_level_below_the_valence_band_top_eV": {"300 K": [-0.21, -0.15, -0.09, -0.03], "600 K": [-0.46, -0.34, -0.22, -0.1], "900 K": [-0.72, -0.54, -0.36, -0.18]}, "conductivity_mass_in_electron_masses": {"300 K": [67, 67, 67, 72], "600 K": [120, 120, 120, 120], "900 K": [160, 160, 160, 170]}, "seebeck_mass_in_electron_masses": {"300 K": [14, 14, 14, 13], "600 K": [8.9, 8.9, 8.9, 8.5], "900 K": [6.4, 6.4, 6.4, 6.1]}, "highest_power_factor_over_relaxation_time_1e10_W_per_m_K2_s": {"300 K": 2.2, "600 K": 1.7, "900 K": 1.3}, "doping_at_that_power_factor_per_cm3": {"300 K": 1e+21, "600 K": 1e+21, "900 K": 1e+21}, "seebeck_coefficient_at_that_power_factor_microvolt_per_K": {"300 K": 234, "600 K": 269, "900 K": 278}, "gap_of_these_bands_eV": 3.16}, "structure": {"cell": {"a": 5.794, "c": 5.236}, "sites": [["Ag", "1a", 0, 0, 0], ["Ba", "1d", "1/3", "2/3", 0.5], ["Ga", "1e", "2/3", "1/3", 0], ["F", "6l", 0.4003, 0.0627, 0.7918]], "relaxed_in": "r²SCAN", "starting_structure": "a calculated one from the Alexandria database"}, "ground_state": {"method": "r²SCAN", "program": "dft", "energy_above_hull_meV_per_atom": 51, "magnetic_order": "none"}, "notes_on_the_results": {"notes": ["The holes are so heavy that they may hop rather than move in bands, which the calculation assumes.", "The bands have a gap of 3.16 eV, against a gap of 3.26 eV without spin–orbit coupling.", "Within 0.3 eV of their top, the valence bands have maxima at A (one valley) and at A (one valley, 0.08 eV lower). Valleys with a barrier of under 15 meV between them count as one.", "The highest power factor is sought among the dopings of 10¹⁷ to 10²¹ per cm³ that give the coefficient the carriers' own sign, and leave the Fermi level within 0.5 eV of the gap. At 300, 600 and 900 K it is still rising at one of those limits."]}, "run_times": {"this_property": ["r²SCAN+SOC single point with band energies, 2 runs (9 atoms, 80 k-points): 21 s (bands at 44 k-points) and 27 s (bands at 51 k-points) on 16 vCPUs (Intel Xeon).", "r²SCAN+SOC single point with band energies (9 atoms, 80 k-points, bands at 3 k-points): 19 s on 4 vCPUs (Intel Xeon).", "BoltzTraP2, band interpolation and Boltzmann transport (9 atoms, 12 bands, 62 irreducible k-points): 9 s on 4 vCPUs (AMD EPYC).", "BoltzTraP2, band interpolation and search for valleys (9 atoms, 12 bands, 62 irreducible k-points): 3 s on 4 vCPUs (AMD EPYC).", "Together these used 15 vCPU-minutes."]}}